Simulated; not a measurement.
{"material": "amorphous Si₈₂B₁₈ oxynitride with 82% N", "nominal_atomic_percent": {"B": 7.64, "N": 47.17, "O": 10.36, "Si": 34.83}, "how_its_cells_were_made": "The learned potential PET-MAD-S 1.6 cooled 6 melts of about 100 atoms (starting temperature 3800 to 4200 K) at 110 K/ps, with its pressure corrected to DFT's, to 45% of their starting temperature, and then to 300 K in a few ps. VASP, in r²SCAN+rVV10 without spin, then relaxed each glass's atoms and volume at 0 K. Springs kept the hot anions from pairing. So fast a quench leaves more disorder than a real glass has, and the composition may really crystallise or unmix.", "cell": "Number 5 of 6. One cell's values scatter about the glass's.", "atoms_in_the_cell": {"B": 7, "N": 47, "O": 10, "Si": 35}, "structure": {"method": "A learned potential's quench, last relaxed in r²SCAN+rVV10 by our DFT code.", "cubic_cell_side_angstrom": 10.122, "positions_angstrom": {"B": [[3.49, 0.52, 7.59], [0.18, 3.13, 5.58], [3.94, 0.97, 1.96], [3.85, 7.65, 8.84], [1.98, 1.21, 0.19], [7.35, 0.65, 3.89], [0.3, 5.36, 9.53]], "N": [[4.24, 6.38, 9.28], [7.0, 0.06, 5.18], [4.42, 1.68, 3.1], [8.96, 0.93, 7.33], [8.01, 3.84, 6.67], [4.74, 9.99, 1.37], [3.95, 1.1, 8.92], [2.27, 3.82, 3.33], [6.4, 5.44, 0.59], [2.6, 7.79, 8.2], [1.64, 4.98, 9.04], [2.19, 0.71, 4.41], [3.08, 5.75, 1.52], [9.24, 4.2, 2.97], [8.58, 2.68, 9.25], [0.37, 9.8, 2.66], [5.15, 4.1, 2.64], [0.75, 6.11, 2.83], [9.93, 4.56, 0.51], [5.9, 7.62, 5.6], [6.6, 0.47, 9.48], [3.22, 3.33, 7.71], [8.59, 6.69, 6.3], [0.17, 8.71, 8.06], [0.04, 4.53, 5.22], [9.27, 1.83, 1.6], [1.74, 9.91, 0.03], [2.09, 0.37, 7.15], [6.72, 7.77, 9.99], [4.32, 10.12, 6.45], [1.23, 2.31, 9.66], [8.85, 9.23, 0.29], [7.27, 2.1, 3.63], [6.03, 3.04, 8.49], [6.54, 5.92, 7.84], [0.46, 2.95, 7.05], [2.86, 8.37, 2.33], [9.9, 9.63, 5.55], [1.01, 7.56, 0.55], [8.58, 6.82, 1.62], [6.35, 2.6, 1.05], [4.08, 3.8, 0.05], [2.54, 1.24, 1.63], [9.55, 6.44, 9.03], [5.87, 7.42, 2.66], [9.99, 2.11, 4.47], [7.52, 8.76, 7.54]], "O": [[3.47, 2.96, 5.26], [7.91, 9.99, 2.9], [3.21, 5.66, 6.36], [4.68, 9.31, 4.03], [0.89, 6.53, 6.64], [4.64, 8.76, 8.98], [7.16, 5.52, 4.52], [5.36, 4.22, 6.22], [4.26, 5.93, 4.07], [2.58, 8.2, 5.53]], "Si": [[1.86, 9.71, 1.77], [5.51, 9.32, 5.44], [1.44, 8.53, 9.21], [3.66, 4.88, 2.92], [2.96, 2.24, 3.89], [9.84, 2.83, 0.3], [6.9, 6.91, 1.37], [7.0, 2.14, 9.66], [0.76, 4.62, 3.67], [0.39, 0.03, 7.14], [2.81, 9.82, 5.67], [9.42, 7.56, 0.31], [8.95, 2.62, 7.56], [4.34, 2.78, 8.83], [9.09, 0.08, 1.72], [4.58, 8.66, 2.53], [5.95, 6.35, 9.35], [8.54, 5.14, 5.55], [2.39, 7.03, 6.67], [1.61, 3.37, 8.29], [5.87, 2.54, 2.75], [6.5, 4.24, 7.36], [9.79, 7.14, 7.47], [5.5, 4.09, 0.97], [7.05, 7.22, 6.83], [9.51, 5.44, 1.91], [3.12, 5.22, 9.98], [0.48, 0.43, 4.26], [3.76, 4.13, 6.32], [7.49, 9.16, 9.28], [8.24, 9.89, 6.31], [1.93, 6.97, 1.9], [5.83, 6.52, 4.23], [8.89, 2.59, 3.14], [4.97, 10.11, 9.79]]}}, "density": {"method": "The volume that VASP's r²SCAN+rVV10 gave after the learned potential's quench.", "known_error": "It was 4% from the measured density (root mean square) in 45 oxide glasses and dense films.", "g_per_cm3": 3.0}, "thermal_conductivity": {"method": "Calculated by the harmonic theory of Allen and Feldman, in r²SCAN+rVV10 without spin, by our plane-wave PAW DFT code. That relaxed the cell's atoms again at its volume, to 0.003 eV/Å, and found its force constants by perturbation theory, at 500 eV and Γ. They were interpolated to 4×4×4 wavevectors, with the long-ranged forces of the Born charges. A mode's diffusivity sums its couplings to the others by the heat flux, and we gave that sum's delta function a Gaussian's standard deviation of 2 meV, which is four spacings of the lower half of the modes. The modes have Bose–Einstein statistics, and the structure is frozen at every temperature. Anharmonicity, the long free paths of sound waves, any electrons' heat and a film's interfaces are left out.", "known_error": "It usually reads low, and it failed its check on films. For about 55 bulk oxide glasses at room temperature, it gave a median 0.8 of the measured value, and 0.65 to 1.1 for eight in ten. About a quarter of those were measured as diffusivities, which we multiplied by our own heat capacities. For 19 oxide and nitride films the median was 0.8 too, but that range was 0.5 to 1.6, and it predicted the changes between one laboratory's films no better than assuming none. In–Zn and In–Ga–Zn oxides read 0.45 to 0.75, and no oxide of Hf or Zr could be checked. Other temperatures are nearly unchecked, and the cold values can be much lower still, as Si₃N₄'s was at 100 K.", "cautions": ["Some of these results are doubtful; see the notes after them."], "at_300_k_w_per_m_k": 1.44, "along_x_y_and_z_at_300_k_w_per_m_k": [1.48, 1.45, 1.41], "by_temperature_w_per_m_k": {"100 K": 0.499, "150 K": 0.831, "200 K": 1.09, "250 K": 1.29, "300 K": 1.44, "400 K": 1.65, "500 K": 1.78, "600 K": 1.86}, "notes_on_the_results": {"cautions": ["In this cell, halving or doubling the Gaussian changes the value at 100 K by 16%."]}}, "dielectric_response": {"method": "Perturbation theory in r²SCAN+rVV10 by our DFT code, on a shifted 2×2×2 mesh, with the ions' part from the harmonic modes at Γ. One soft mode can dominate that part in a cell.", "known_error": "These weren't themselves checked against measurements. In 356 oxide cells both constants were a median 2% above those of a method in VASP, whose static constant erred by about 25% against measured oxides. That one was 1.6 to 1.8 times too high for five of nine films with much La or Zr, and only 0.4 to 0.6 of the four highest measured constants, those of Nb₂O₅, SrTa₂O₆, LaLuO₃ and a bismuth borate.", "electronic_dielectric_constant": 3.88, "static_dielectric_constant": 7.86, "mean_born_charges_e": {"B": 2.22, "N": -2.39, "O": -2.01, "Si": 3.34}}, "run_times": ["r²SCAN+rVV10 relaxation, perturbation theory with a field and Allen–Feldman sums in our DFT code (99 atoms): 297 s on 16 vCPUs (AMD EPYC)."]}